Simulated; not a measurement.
{"formula": "NaGaCl3", "space_group": "P2_1/c", "property": "relaxed structure and formation energy", "method": {"name": "r²SCAN+rVV10", "program": "dft"}, "notes": ["A learned potential took the relaxation's first steps, and DFT finished it. No distortion of lower symmetry was looked for, except any that an order of spins or orbitals brings, so the crystal may be unstable against one.", "The hull is built from a list of measured and predicted phases of these elements, in the same method. Most of those were relaxed by a learned potential and then loosely by DFT, which in a few left the potential's cell as it was.", "A label such as Cl1 counts that element's sites, in the structure's order.", "The formation energy is relative to bcc Na, α-Ga and Cl₂ molecules.", "The gap of a halide in r²SCAN+rVV10 is typically 25 to 35% too narrow, by our tests."], "values": {"formation_energy_eV_per_atom": -1.638, "energy_above_hull_meV_per_atom": 17, "cohesive_energy_eV_per_atom": 3.26, "band_gap_eV": 4.52, "gap_is_direct": false, "least_direct_gap_eV": 4.53, "density_g_per_cm3": 2.53, "volume_Å3_per_atom": 26.1, "magnetic_order": "none", "dimensions_of_bonding": 3, "is_polar": false, "nearest_neighbours_Å": {"Ga–Cl": 2.24, "Na–Cl": 2.76}, "neighbours": {"Na": "6 Cl at 2.76 to 2.88 Å [NaCl₆ octahedron, angles 75 to 108°]", "Ga": "3 Cl at 2.24 Å and 1 Ga at 2.39 Å [GaCl₃, with angles of 100, 106 and 110°]", "Cl1": "1 Ga at 2.24 Å and 2 Na at 2.76 and 2.79 Å", "Cl2": "1 Ga at 2.24 Å and 2 Na at 2.83 and 2.88 Å", "Cl3": "1 Ga at 2.24 Å and 2 Na at 2.78 and 2.85 Å"}, "shortest_distances_of_other_pairs_Å": {"Na–Ga": 3.66}, "lowest_mixture_of_other_formulas": [{"formula": "NaGaCl4", "space_group": "P2_12_12_1", "share_of_atoms": 0.8, "formation_energy_eV_per_atom": -1.69, "structure_is_from": "the Materials Project"}, {"formula": "NaCl", "space_group": "Fm-3m", "share_of_atoms": 0.133, "formation_energy_eV_per_atom": -2.147, "structure_is_from": "the Materials Project"}, {"formula": "Ga", "share_of_atoms": 0.067}], "energy_above_that_mixture_meV_per_atom": 0}, "structure": {"cell": {"a": 7.15, "b": 5.932, "c": 13.219, "beta": 111.38}, "sites": [["Na", "4e", 0.1889, 0.061, 0.1613], ["Ga", "4e", 0.3596, 0.5837, 0.4305], ["Cl", "4e", 0.1401, 0.1541, 0.8151], ["Cl", "4e", 0.1522, 0.7673, 0.4945], ["Cl", "4e", 0.4652, 0.6855, 0.8277]], "relaxed_in": "r²SCAN+rVV10", "before_relaxation": {"source": "a calculated one from the Open Quantum Materials Database", "space_group": "P2_1/c", "cell": {"a": 7.25, "b": 6.289, "c": 13.535, "beta": 111.83}, "sites": [["Na", "4e", 0.1905, 0.0459, 0.1687], ["Ga", "4e", 0.3581, 0.5734, 0.429], ["Cl", "4e", 0.1444, 0.1606, 0.8161], ["Cl", "4e", 0.1482, 0.7487, 0.4886], ["Cl", "4e", 0.4628, 0.7139, 0.825]]}}, "notes_on_the_results": {"notes": ["Through its 6 Cl, Na shares edges with 1 Na and 1 Ga, and corners with 4 Na (Na–Cl–Na 132 to 134°) and 4 Ga. Through its 3 Cl, Ga shares an edge with 1 Na, and corners with 4 Na.", "The crystal lies 17 meV per atom above another structure of this formula, one built by analogy with a form of LiGaBr₃, in space group P2_1/m. That structure has a formation energy of −1.655 eV per atom and 25.7 Å³ per atom, and is listed with 20 atoms in its primitive cell. On its own mesh of k-points, that structure's gap is 4.4 eV in r²SCAN+rVV10.", "No moments survive from a start with parallel spins.", "The band gap is indirect, from the zone-boundary point k = (0.5, 0, 0) to a point near k = (0.36, 0.14, 0.02). At their nearest, the two edges' k-points lie 0.20 Å⁻¹ apart. The least direct gap lies at the zone-boundary point k = (0.5, 0, 0). Here k is in the reciprocal axes of the conventional cell."], "on_the_method": {"known_error": "On compounds with a large volume per atom in our tests, it missed measured formation enthalpies by 0.06 eV per atom and volumes by 1.7% on average. Its competing phases and elements may have used any of our builds. Put on one zero, their energies agreed within 0.13 meV per atom in nine of ten, but about one magnetic run in fifty ended in another state."}}, "run_times": {"relaxation_and_ground_state": ["The learned potential PET-MAD, first guess at the structure, which DFT may not use (20 atoms): 16 s on 4 vCPUs (AMD EPYC).", "r²SCAN+rVV10 single point, 2 runs (20 atoms): 14 s (90 k-points) and 16 s (18 k-points, spin-polarised) on 16 vCPUs (Intel Xeon).", "r²SCAN+rVV10 relaxation (20 atoms, 18 k-points, 7 steps): 11 s on 16 vCPUs (Intel Xeon).", "r²SCAN+rVV10 single point with band energies, 3 runs (20 atoms, 24 k-points): from 5 s (bands at 15 k-points) to 15 s (bands at 31 k-points) on 16 vCPUs, summing to 29 s.", "Together these used 20 vCPU-minutes."]}}